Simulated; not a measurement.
{"formula": "CoAgZn6", "space_group": "P-6m2", "property": "magnetocrystalline anisotropy and orbital moments", "method": {"name": "r²SCAN with spin–orbit coupling, in the projected form, by second variation, summed by tetrahedra", "program": "dft", "known_error": "On 20 ferromagnetic metals in our tests, given their measured structures and orders, it had the measured easy direction for 16 and the anisotropy constant within a factor of two for 10, but another order can reverse its sign. r²SCAN has no unique form for spins that can tilt. On 60 random magnets with small cells, in the DFT code but with smearing, older PAW data and coarser k-meshes, the spin–orbit part in its multicollinear form, which we trust less, differed from the projected form's by a median of 21%, and had the other sign for 6. In the projected form, second variation came within 10% of self-consistent runs for 56 of the 58 of those that had both."}, "notes": ["In the calculated order, spins are opposed in all of the Co–Co pairs at 4.28 Å and in none at 5.46 Å. The real crystal's pattern can be another.", "The anisotropy is for 0 K, and includes the dipolar energy. We haven't tested the orbital moments against measurements.", "An element's sites are numbered as they come in the structure.", "The remaining notes are on the crystal's structure and ground state.", "r²SCAN puts the magnetic metals Cr, Fe and Co too low in energy beside many of their compounds, so one that has been made can seem unstable, most of all where that element is among its competing phases.", "r²SCAN can give a metal moments that are too large, or that the real one lacks, and can choose the wrong order."], "caution": "The crystal's structure or ground state is in some doubt; see the notes after the results.", "values": {"anisotropy_constant_MJ_per_m3": 0.11, "anisotropy_energy_meV_per_magnetic_atom": 0.075, "easy_axis": "c", "direction_is_clear_of_the_k_point_error": true, "orbital_moments_μB": {"spins along c": {"Co": 0.121, "Zn1": -0.002}, "spins along a": {"Co": 0.093, "Zn1": -0.001}}}, "structure": {"cell": {"a": 5.46, "c": 4.28}, "sites": [["Co", "1a", 0, 0, 0], ["Ag", "1d", "1/3", "2/3", 0.5], ["Zn", "3j", 0.5044, 0.4956, 0], ["Zn", "3k", 0.8406, 0.1594, 0.5]], "relaxed_in": "r²SCAN", "starting_structure": "a calculated one from the Open Quantum Materials Database"}, "ground_state": {"method": "r²SCAN", "program": "dft", "energy_above_hull_meV_per_atom": 66, "magnetic_order": "antiferromagnetic", "kind_of_order_is_decided_in_this_method": false}, "notes_on_the_results": {"notes": ["Spin–orbit coupling is added to the collinear state by second variation. In r²SCAN the spin moments within atomic spheres are Co ±1.46 μB.", "The easy axis is c. Spins at right angles to it, along a, cost 0.075 meV per magnetic atom more, so K = 0.108 MJ/m³, to within about 0.044 from the k-points and how they are summed.", "In meV per magnetic atom, the energy along a less that along c is made of +0.136 from spin–orbit coupling in second variation with smearing, −0.056 from removing the smearing and −0.006 from the dipolar fields between the atoms (without a sample's shape). Half the change in each element's spin–orbit energy is Co +0.168, Ag −0.021, Zn −0.010. That splits what two elements cause together equally between them, and would add up to the first part if second order were exact.", "Orbital moments are means over a site's atoms, projected on orthogonalised (Löwdin) atomic orbitals, in second variation, and positive where parallel to the atom's spin.", "The dipolar part is summed over the spin density of the run without spin–orbit coupling. It leaves out each atom's field on itself, taking an atom to be all the points that lie nearest to it.", "In its projected form, r²SCAN sees the spin density only along the direction that is being tested, so a tilt of the spins away from that direction has no exchange field.", "By the DFT code's own check, the state without spin–orbit coupling may be unstable. No lower one was sought, and it could have another anisotropy.", "The finest k-mesh has 1,960 points. The directions' energies are summed on it by tetrahedra, which have no smearing but converge more slowly with the k-mesh. The density, the spin and orbital moments and the elements' shares have a Gaussian smearing of 0.1 eV. The PAW data and the cutoff, of 561 eV, are the defaults of the DFT code.", "The remaining notes are on the crystal's structure and ground state.", "The magnetic order is undecided, since the lowest states are too close to rank with confidence."]}, "run_times": {"this_property": ["r²SCAN single point (16 atoms, 245 k-points, spin-polarised): 94 s on 4 vCPUs (Intel Xeon).", "NumPy and SciPy, dipolar sum over the spin density: 20 s on 4 vCPUs (Intel Xeon).", "r²SCAN single point with force-theorem magnetic anisotropy, continued from the converged state (16 atoms, 245 k-points, 1,960-point k-mesh for the non-self-consistent bands, spin-polarised): 14 min on 4 vCPUs (Intel Xeon).", "Together these used 62 vCPU-minutes."]}}